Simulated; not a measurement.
{"formula": "CuHg2GaS4", "space_group": "I-4", "property": "point defect", "of": {"defect": "Hg on Cu's site"}, "method": {"name": "r²SCAN supercell at one k-point, searched from several starting structures in PBEsol, corrected for its size, and set against HSE06's band edges", "program": "VASP 6.6.1, with our DFT code for the band edges and the permittivity, and pydefect 0.10.1 for the correction", "known_error": "This sort of defect wasn't checked systematically, but donors' levels deeper than 0.1 eV were 0.4 eV from measured ones on average, and anion vacancies' 0.6 eV; formation energies were 0.5 eV off for Schottky and Frenkel pairs, nearly all in halides, and a like calculation of neutral oxygen vacancies was 0.8 eV off."}, "notes": ["The remaining notes are on the crystal's structure and ground state.", "r²SCAN puts Cu's and Ag's filled d levels too high, so such a compound's gap is typically 0.6 to 1.1 eV too narrow, and can close."], "caution": "Some of these results are doubtful; see the notes after them.", "structure": {"cell": {"a": 5.661, "c": 10.972}, "sites": [["Cu", "2a", 0, 0, 0], ["Hg", "2b", 0, 0, 0.5], ["Hg", "2c", 0, 0.5, 0.25], ["Ga", "2d", 0, 0.5, 0.75], ["S", "8g", 0.2075, 0.2506, 0.8758]], "relaxed_in": "r²SCAN", "starting_structure": "a calculated one from the Alexandria database"}, "values": {"host_band_gap_eV": 0.98, "stable_charges": [1, 0], "transition_levels": [{"charges": "+1/0", "above_valence_band_eV": 0.97, "below_conduction_band_eV": 0.0, "kind": "shallow donor"}], "formation_energy_with_fermi_level_at_valence_band_top_eV": {"+1": -0.53, "0": 0.45}, "formation_energy_with_fermi_level_in_mid_gap_eV": -0.04, "growth_for_these_energies": {"favours_the_defect": "most", "chemical_potentials_from_elements_at_0_K_eV": {"Hg": 0.0, "Cu": -0.48}, "in_equilibrium_with": ["the phases into which the crystal would decompose, in its place", "elemental Hg", "solid HgS from the Materials Project", "solid HgGa₂S₄ from the Materials Project"]}, "opposite_growth": {"chemical_potentials_from_elements_at_0_K_eV": {"Hg": -0.48, "Cu": -0.66}, "in_equilibrium_with": ["the phases into which the crystal would decompose, in its place", "solid HgS from the Materials Project", "solid Cu₂GaS₃ from Alexandria"], "adds_to_formation_energy_eV": 0.3}}, "ground_state": {"method": "r²SCAN", "program": "our DFT code", "energy_above_hull_meV_per_atom": 17, "magnetic_order": "none"}, "notes_on_the_results": {"notes": ["Charges from +1 to −1 were calculated, in a supercell of 48 atoms whose images lie 10.5 Å apart. There, at one mean-value k-point, away from Γ, VASP relaxed seven defect structures with PBEsol, and then, with r²SCAN, the best at each charge that the defect held. A relaxation stops, often at its first step in the second functional, once it is predicted to gain under 4 meV more in the first or 8 meV in the second, and that gain is counted. One that runs out of steps may have up to 50 meV left. The size correction (after Kumagai and Oba) uses a static permittivity of 16 to 21 by axis, from our DFT code's perturbation theory with r²SCAN. That functional gives this crystal a direct gap of only 0.18 eV, so the permittivity is a rough one, from a coarse k-mesh that avoids the points of high symmetry.", "Aligned by the mean electrostatic potential, HSE06's valence-band top lies 0.58 eV below r²SCAN's, and its conduction-band bottom 0.21 eV above r²SCAN's, whose gap is 0.19 eV with the supercell's settings. These values leave out spin–orbit coupling, which narrows the ground state's gap by 0.04 eV. Unless it is said below, a deep level stays put while those edges move, so its depth changes by that edge's shift.", "The level (+1/0) is shallow: no deeper state of its electron was found by a search that began in PBEsol, and a hydrogen-like model with a calculated band mass of 0.088 free-electron masses binds it by under 0.01 eV.", "At a charge of +1, it has 4 S at 2.53 Å, where Cu had 4 S at 2.29 Å.", "These energies put the crystal 17 meV per atom above its competing phases of other formulas, which is within the functional's error, so it is taken as level with them, which narrows the chemical potentials' range or fixes them.", "At a charge of −1 the extra electrons spread widely from each of the search's usual starting structures that settled in PBEsol, whose conduction band lies too low. So three distorted starting structures were relaxed again at a k-point where that band lies 0.60 eV higher. The lowest structure that kept those electrons localised gave no such state back at the usual k-point, with its atoms held. A DX centre isn't ruled out.", "With the Fermi level less than 0.53 eV above the valence-band top its energy is below zero, so it would form until it had pushed the Fermi level back.", "With so narrow a gap in r²SCAN the bands are far from parabolic, so the band mass is rough, and so is a shallow level's depth. Only the nearest neighbours are listed, so longer bonds may be left out."]}, "run_times": {"this_property": ["Our DFT code, r²SCAN single point (8 atoms, 4×4×4 k-mesh): 7 s on 4 vCPUs (AMD EPYC).", "Our DFT code, HSE06 single point, 2 runs (8 atoms, 5×5×5 k-mesh): 52 to 75 s each on 16 vCPUs (AMD EPYC).", "Our DFT code, HSE06 single point with band energies (8 atoms, 5×5×5 k-mesh, bands at 3 k-points): 89 s on 16 vCPUs (AMD EPYC).", "Our DFT code, r²SCAN single point with band energies (8 atoms, 5×5×5 k-mesh, bands at 4 k-points): 8 s on 4 vCPUs (AMD EPYC).", "Our DFT code, r²SCAN DFPT permittivity and Born charges with their ground state (8 atoms, 4×4×4 k-mesh): 1.9 min on 16 vCPUs (AMD EPYC).", "Our DFT code, r²SCAN DFPT Γ-point phonons with their ground state (8 atoms, 4×4×4 k-mesh): 7.2 min on 16 vCPUs (AMD EPYC).", "pydefect, finite-size charge corrections, 7 runs: 2 to 3 s each on 4 vCPUs (Intel Xeon), summing to 15 s.", "Its runs, timed or not, include those on the perfect crystal, and any on an element, but not those behind its hull of competing phases."]}}